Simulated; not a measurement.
{"formula": "Ti3NiAl2N", "space_group": "Fd-3m", "property": "pair of antisites", "of": {"defect": "Al and Ni on each other's sites", "charge": 0}, "method": {"name": "r²SCAN supercell, relaxed in a fixed cell", "program": "dft", "known_error": "It wasn't checked against measurement; in our tests larger cells changed it by up to 0.52 eV, and may change it by more where the two atoms aren't neighbours or leave their sites."}, "notes": ["Two nearby atoms of unlike elements, from among Al, Ni and Ti, were exchanged in a supercell of 56 atoms that repeats every 8.0 Å, and all atoms were relaxed in the fixed cell."], "structure": {"origin_choice": 2, "cell": {"a": 11.318}, "sites": [["Ti", "48f", 0.4397, 0.125, 0.125], ["Ni", "16c", 0, 0, 0], ["Al", "32e", 0.2074, 0.2074, 0.2074], ["N", "16d", 0.5, 0.5, 0.5]], "relaxed_in": "r²SCAN", "starting_structure": "a measured one from the Crystallography Open Database"}, "values": {"energy_to_exchange_two_nearby_atoms_eV": 1.43}, "ground_state": {"method": "r²SCAN", "program": "dft", "energy_above_hull_meV_per_atom": 0, "magnetic_order": "none"}, "notes_on_the_results": {"notes": ["The cheapest pair is Al–Ni (2.44 Å), whose exchange takes 1.43 eV.", "The mean distance to the atoms that were nearest to each site goes from 2.59 to 2.58 Å with Ni on Al's site (3 Ti, 4 Al and 2 Ni, which end at 2.37 to 2.68 Å) and from 2.44 to 2.52 Å with Al on Ni's site (1 Ni and 5 Al, which end at 2.37 to 2.60 Å).", "A learned potential (PET-OMat) gave DFT its first guess, and found no other low minimum by pushing the atoms around this pair, leaving aside any in which it goes back. Further pairs were relaxed only with that potential, which puts Al–Ti (2.94 Å), Al–Ti (2.69 Å) and Ni–Ti (2.93 Å) higher, though it can misrank them."]}, "run_times": {"this_property": ["The learned potential PET-OMat, relaxations of a supercell with an antisite pair (56 atoms, 4 defect positions): 27 s on 16 vCPUs (Intel Xeon).", "r²SCAN relaxation in a fixed cell, 2 runs (56 atoms, 25 k-points, 4 steps): 46 to 52 s each on 16 vCPUs (AMD EPYC).", "r²SCAN single point, 4 runs: from 85 s (56 atoms, 25 k-points, spin-polarised) to 3.1 min (56 atoms, 196 k-points) on 16 vCPUs (AMD EPYC), summing to 8.0 min.", "r²SCAN single point (28 atoms, 50 k-points): 13 s on 4 vCPUs (AMD EPYC).", "Together these used 2.7 vCPU-hours.", "Its runs, timed or not, include those on the perfect crystal."]}}